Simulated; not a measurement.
{"formula": "ZnGa2Se4", "space_group": "I-4", "property": "relaxed structure and ground state", "method": {"name": "r²SCAN0", "program": "dft", "in_general": "The crystal is relaxed with density functional theory in a plane-wave PAW code, using r²SCAN0, a hybrid of r²SCAN with a quarter of exact exchange, with spin. DFT starts from a learned potential's guess (PET-MAD or PET-OMat) where that lies near the starting structure, and from the starting structure too where the guess goes far. A few collinear magnetic orders are tried wherever a moment survives, and the relaxation keeps the starting symmetry unless such an order lowers it. All this is at 0 K, for perfectly ordered crystals, without zero-point energy, spin–orbit coupling, a Hubbard U or long-range dispersion forces. Here r²SCAN relaxes each crystal first and searches its magnetic orders. r²SCAN0 then relaxes it again on a coarser k-mesh, and its energy is corrected to the usual mesh by the change that r²SCAN shows between the two. In HSE06, where we tested it, that leaves an error of about 2 meV per atom in an insulator, and up to 20 in a metal. Where both functionals give a crystal no moments and a gap of over 0.15 eV, and r²SCAN shows that the coarser mesh displaces its structure, that is corrected in the same way.", "caveats": ["r²SCAN0 is meant for wide gaps. In our tests, those that it put under 5 eV were 0.8 eV too wide on average."]}, "values": {"volume_Å3_per_atom": 24.0, "density_g_per_cm3": 5.15, "formation_energy_eV_per_atom": -0.868, "band_gap_eV": 3.54, "least_direct_gap_eV": 3.54, "magnetic_order": "none"}, "structure": {"cell": {"a": 5.558, "c": 10.878}, "sites": [["Zn", "2a", 0, 0, 0], ["Ga", "2b", 0, 0, 0.5], ["Ga", "2c", 0, 0.5, 0.25], ["Se", "8g", 0.237, 0.2544, 0.632]], "relaxed_in": "r²SCAN0", "starting_structure": "a calculated one from the Materials Project", "before_relaxation": {"space_group": "I-4", "cell": {"a": 5.561, "c": 10.953}, "sites": [["Zn", "2a", 0, 0, 0], ["Ga", "2b", 0, 0, 0.5], ["Ga", "2c", 0, 0.5, 0.25], ["Se", "8g", 0.2357, 0.2572, 0.6322]]}}, "notes_on_the_results": {"notes": ["Relaxed ZnGa₂Se₄: space group I-4, 7 atoms in the primitive cell, 24.00 Å³ per atom, 5.15 g/cm³", "Neighbours: Zn has 4 Se at 2.46 Å [ZnSe₄ tetrahedron]. Ga1 has 4 Se at 2.41 Å [GaSe₄ tetrahedron]. Ga2 has 4 Se at 2.41 Å [GaSe₄ tetrahedron, angles 107 to 115°]. Se has 2 Ga at 2.41 Å and 1 Zn at 2.46 Å. The shortest Zn–Ga distance is 3.89 Å and Ga–Ga 3.89 Å.", "Formation energy: −0.868 eV per atom, from hcp Zn (space group P6_3/mmc), α-Ga (space group Cmce) and trigonal Se (space group P3_121).", "Magnetism: no moments.", "r²SCAN had relaxed the crystal to 24.21 Å³ per atom.", "Band gap (r²SCAN0): 3.54 eV, direct, at Γ. On this structure r²SCAN's gap is 2.11 eV, and direct. r²SCAN0 is meant for wide gaps. In our tests, those that it put under 5 eV were 0.8 eV too wide on average."]}, "run_times": {"this_calculation": ["r²SCAN single point, 4 runs (7 atoms): from 4 s (32 k-points) to 12 s (245 k-points) on 4 vCPUs (AMD EPYC), summing to 35 s.", "r²SCAN relaxation (7 atoms, 4×4×4 k-mesh, 4 steps): 11 s on 4 vCPUs (AMD EPYC).", "r²SCAN0 relaxation (7 atoms, 32 k-points, 5 steps): 21 s on 16 vCPUs (AMD EPYC).", "r²SCAN single point with band energies, 2 runs (7 atoms, 4×4×4 k-mesh): 8 s (bands at 28 k-points) and 9 s (bands at 80 k-points) on 4 vCPUs.", "r²SCAN0 single point with band energies (7 atoms, 4×4×4 k-mesh, bands at 2 k-points): 33 s on 16 vCPUs (AMD EPYC).", "Together these used 19 vCPU-minutes."]}}